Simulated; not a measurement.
{"molecule": "Si(NMe2)3(OiPr)", "what": "How tris(dimethylamino)(isopropoxy)silane ionises, takes up an electron and breaks into ions, in the gas", "formula": "C9H25N3OSi", "ligands": {"NMe2": "dimethylamido", "OiPr": "isopropoxo"}, "about": "Each species is calculated as one molecule in vacuum, in its lowest form found. Molecules are chosen to fill series, and some have never been made.", "series": ["The ions of Si(OiPr)X3, in the gas", "The ions of Si(NMe2)3X, in the gas", "Ions by the loss of X from Si(OiPr)X3, in the gas", "Ions by the loss of NMe2 from Si(NMe2)3X, in the gas", "Ions by the loss of OiPr from Si(OiPr)X3, in the gas", "Ions by the loss of X from Si(NMe2)3X, in the gas"], "method": {"program": "PySCF 2.15.1, with density fitting. Our own code converges most of its orbitals, by direct minimisation, moves the atoms, and does some of its sums in a faster order.", "structures": "Relaxed in ωB97X-D3(BJ) and def2-TZVP (def2-SVP on C and H past 12 atoms), with core potentials beyond Kr, and with diffuse s and p functions for an anion. Differences of its forces gave the harmonic vibrations. Hirshfeld's charges and spins rest on spherical, spin-restricted Hartree–Fock atoms in their ground configurations, with fractional fillings.", "search": "A neutral's shapes, conformers and spins were searched with the learned potential OrbMol-v2, and then with DFT. Each ion was relaxed in its likely spins, first in def2-SVP, from the neutral's structure, from forms that the potential proposed and, with up to 8 atoms, from stretched and bent ones. NMe2⁺ also started with a hydrogen moved on to the radical's N, O or S. An ion is given in the lowest form that any start reached, even if its bonds changed. Other isomers weren't searched for, and may lie lower.", "energies": "Differences of single points on those structures, with all electrons and scalar relativity (X2C), in x2c-TZVPPall with diffuse s, p and d functions (on H, x2c-TZVPall with a diffuse s). Each electronic state is the lowest found in ωB97X-D3(BJ), and the other methods start from it. Open shells are unrestricted, and so is a singlet where that was found to lower it. The main method is ωB97M-V, whose VV10 term is added after convergence, and B2GP-PLYP is a double hybrid. Each species has the spin that is lowest in ωB97M-V, unless all three other functionals put another lower. PBE0, and r²SCAN more so, tend to spread a hole or an extra electron too widely, which makes such ions too stable. An anion counts only if it holds its electron, in ωB97M-V and at its own structure, since the energy of one that doesn't depends on the basis.", "shared_terms": "Every method's value includes the same spin–orbit shift, from two-component X2C with Boettger's screening, in a split-valence basis, with 30% exact and 70% non-collinear Slater exchange, whose spin part is scaled where a transition metal's spin would otherwise change. In tests that scaling itself lowered a state by up to 0.14 eV (2% of an ionisation energy), and which states had it isn't recorded. The shift can also miss much of a degenerate level's lowering, which matters most in small radicals of heavy metals. Adiabatic values and thresholds are for 0 K, with the same unscaled zero-point energies. Vertical ones have none. An affinity is positive where the anion lies below the neutral.", "neutrals_whose_search_was_refined_in_PBE0-D3(BJ)_in_dft": ["Si(NMe2)3(OiPr)", "Si(NMe2)2(OiPr)", "NMe2", "Si(NMe2)3", "OiPr"]}, "checks_against_measurements": ["On 58 measured vertical ionisation energies of main-group molecules (all closed-shell, and mostly halides, hydrides and organics), ωB97M-V is off by a mean of 0.14 eV (1.3%), which passes the limit of 3% that was set beforehand, as do its trends. It had no case like this one, so this counts as unchecked.", "On 34 measured adiabatic ionisation energies of main-group molecules (mostly small hydrides, halides and alkyls, and none of Ga, In, Sn or Zn), ωB97M-V is off by a mean of 0.16 eV (1.6%), which passes the limit of 3% that was set beforehand, as do its trends. It had no case like this one, so this counts as unchecked.", "On 16 measured thresholds of dissociative ionisation (of halomethanes, three hydrides and three carbonyls), ωB97M-V is off by a mean of 0.25 eV (2.1%), which passes the limit of 3% that was set beforehand, as do its trends. It had no case like this one, so this counts as unchecked.", "Vertical affinities and the other thresholds have no check of their own."], "check_of_the_search": "120 of these molecules, of up to 25 atoms, were drawn at random and calculated again from other starts, with twice the search. Of 63 main-group ones, 59 kept their ionisation energies and adiabatic affinity within 0.05 eV (about 0.5% of an ionisation energy), and in 1 a value changed by over 0.2 eV or only one search found the ion. Of 57 with a transition metal, 54 kept their ionisation energies and adiabatic affinity within 0.05 eV (about 0.5% of an ionisation energy), and in none a value changed by over 0.2 eV or only one search found the ion.", "check_in_a_second_code": "Psi4 1.11 repeated ωB97M-V's single points for 56 small molecules drawn at random, from its own first guess and with no search for the electronic state. Of 99 adiabatic ionisation energies and affinities, 88 agree within 0.02 eV (about 0.2% of an ionisation energy, or 1% of an affinity), and 9 differ by over 0.1 eV. In 8 of those Psi4's total energies are the higher, as they would be if it stopped in a higher state. The median difference is 0.3 meV. ", "ionisation": {"vertical_ionisation_energy": {"eV": {"ωB97M-V": 7.86, "PBE0-D3(BJ)": 7.37, "r²SCAN-D4": 7.04, "B2GP-PLYP-D3(BJ)": 7.89}, "agreement": "They agree on its sign, and span 0.85 eV (11% of ωB97M-V's).", "of_which_eV": {"spin–orbit": 0.0}}, "adiabatic_ionisation_energy": {"eV": {"ωB97M-V": 7.23, "PBE0-D3(BJ)": 6.91, "r²SCAN-D4": 6.7, "B2GP-PLYP-D3(BJ)": 7.13}, "agreement": "They agree on its sign, and span 0.53 eV (7% of ωB97M-V's).", "of_which_eV": {"zero-point": -0.02, "spin–orbit": 0.0}}, "the_ion's_relaxation_from_the_neutral's_structure_in_ωB97M-V_eV": -0.61, "the_orbital_that_is_emptied_in_ωB97M-V": {"percent_on": {"N 2p": 74, "H 1s": 17}, "rms_radius_Å": 2.2, "without_that_electron_it_is_a": "doublet"}}, "attachment": {"notes": ["At the neutral's structure, Si(NMe2)3(OiPr)⁻ isn't bound in these calculations, so no vertical affinity is given.", "No form of Si(NMe2)3(OiPr)⁻ was found that holds its electron and lies less than 1 eV above Si(NMe2)3(OiPr), in ωB97X-D3(BJ) and without zero-point energy."]}, "breaking": {"a_threshold_is": "The least energy that an electron has to bring, for two parts at rest in their lowest forms. An ion can appear later than that, since no barrier or rate of breaking is calculated, and attachment happens only at the molecule's resonances, which aren't calculated either. A negative threshold means that the step gives out energy. To break a bond into neutrals or an ion pair, an electron usually has to excite the molecule first, which can take several eV more than the energy given. Only the breaks that are listed were calculated, and another, such as one within a ligand or the loss of H2 or HX, may need less.", "breaks": [{"parts": [{"species": "Si(NMe2)2(OiPr)", "name": "bis(dimethylamido)(isopropoxo)silicon", "spins": {"Si(NMe2)2(OiPr)": "doublet", "Si(NMe2)2(OiPr)⁺": "singlet", "Si(NMe2)2(OiPr)⁻": "singlet"}, "in_ωB97M-V_eV": {"adiabatic ionisation energy": 5.05, "adiabatic electron affinity": 1.28}}, {"species": "NMe2", "name": "dimethylaminyl radical", "spins": {"NMe2": "doublet", "NMe2⁺": "singlet", "NMe2⁻": "singlet"}, "in_ωB97M-V_eV": {"adiabatic ionisation energy, to NMe2⁺ (rearranged)": 5.76, "adiabatic electron affinity": 0.47}, "notes": ["NMe2⁺ has 1 stretched or broken C–H bond (1.97 Å) and 1 new N–H contact at a bonding distance (1.02 Å).", "In the search's def2-SVP, the lowest form with the neutral's bonds is a triplet 3.2 eV higher, which may not be a minimum."]}], "thresholds": [{"bond dissociation energy at 0 K": "Si(NMe2)3(OiPr) → Si(NMe2)2(OiPr) + NMe2", "eV": {"ωB97M-V": 4.39, "PBE0-D3(BJ)": 4.06, "r²SCAN-D4": 3.88, "B2GP-PLYP-D3(BJ)": 4.27}, "agreement": "They agree on its sign, and span 0.51 eV (12% of ωB97M-V's).", "of_which_eV": {"zero-point": -0.19, "spin–orbit": 0.0}}, {"dissociative ionisation": "e⁻ + Si(NMe2)3(OiPr) → Si(NMe2)2(OiPr)⁺ + NMe2 + 2 e⁻", "eV": {"ωB97M-V": 9.44, "PBE0-D3(BJ)": 9.31, "r²SCAN-D4": 9.17, "B2GP-PLYP-D3(BJ)": 9.35}, "agreement": "They agree on its sign, and span 0.27 eV (3% of ωB97M-V's).", "of_which_eV": {"zero-point": -0.11, "spin–orbit": 0.0}, "dissociation_energy_of_Si(NMe2)3(OiPr)⁺_into_these_in_ωB97M-V_eV": 2.2}, {"dissociative ionisation": "e⁻ + Si(NMe2)3(OiPr) → Si(NMe2)2(OiPr) + NMe2⁺ (rearranged) + 2 e⁻", "eV": {"ωB97M-V": 10.14, "PBE0-D3(BJ)": 9.94, "r²SCAN-D4": 9.87, "B2GP-PLYP-D3(BJ)": 10.0}, "agreement": "They agree on its sign, and span 0.27 eV (3% of ωB97M-V's).", "of_which_eV": {"zero-point": -0.04, "spin–orbit": 0.0}, "dissociation_energy_of_Si(NMe2)3(OiPr)⁺_into_these_in_ωB97M-V_eV": 2.91}, {"dissociative attachment": "e⁻ + Si(NMe2)3(OiPr) → Si(NMe2)2(OiPr)⁻ + NMe2", "eV": {"ωB97M-V": 3.11, "PBE0-D3(BJ)": 3.02, "r²SCAN-D4": 2.87, "B2GP-PLYP-D3(BJ)": 3.21}, "agreement": "They agree on its sign, and span 0.34 eV (11% of ωB97M-V's).", "of_which_eV": {"zero-point": -0.29, "spin–orbit": 0.0}}, {"dissociative attachment": "e⁻ + Si(NMe2)3(OiPr) → Si(NMe2)2(OiPr) + NMe2⁻", "eV": {"ωB97M-V": 3.92, "PBE0-D3(BJ)": 3.66, "r²SCAN-D4": 3.48, "B2GP-PLYP-D3(BJ)": 3.81}, "agreement": "They agree on its sign, and span 0.44 eV (11% of ωB97M-V's).", "of_which_eV": {"zero-point": -0.27, "spin–orbit": 0.0}}, {"ion pair": "e⁻ + Si(NMe2)3(OiPr) → Si(NMe2)2(OiPr)⁻ + NMe2⁺ (rearranged) + e⁻", "eV": {"ωB97M-V": 8.87, "PBE0-D3(BJ)": 8.91, "r²SCAN-D4": 8.86, "B2GP-PLYP-D3(BJ)": 8.94}, "agreement": "They agree on its sign, and span 0.08 eV (1% of ωB97M-V's).", "of_which_eV": {"zero-point": -0.14, "spin–orbit": 0.0}}]}, {"parts": [{"species": "Si(NMe2)3", "name": "tris(dimethylamido)silicon", "spins": {"Si(NMe2)3": "doublet", "Si(NMe2)3⁺": "singlet", "Si(NMe2)3⁻": "singlet"}, "in_ωB97M-V_eV": {"adiabatic ionisation energy": 4.78, "adiabatic electron affinity": 1.13}}, {"species": "OiPr", "name": "isopropoxyl radical", "spins": {"OiPr": "doublet", "OiPr⁺": "singlet", "OiPr⁻": "singlet"}, "in_ωB97M-V_eV": {"adiabatic ionisation energy, to OiPr⁺ (rearranged)": 5.56, "adiabatic electron affinity": 1.72}, "notes": ["OiPr⁺ has 1 stretched or broken C–H bond (1.89 Å) and 1 new O–H contact at a bonding distance (0.98 Å).", "In the search's def2-SVP, the lowest form with the neutral's bonds is a triplet 4.2 eV higher, which may not be a minimum."]}], "thresholds": [{"bond dissociation energy at 0 K": "Si(NMe2)3(OiPr) → Si(NMe2)3 + OiPr", "eV": {"ωB97M-V": 5.35, "PBE0-D3(BJ)": 4.97, "r²SCAN-D4": 4.89, "B2GP-PLYP-D3(BJ)": 5.29}, "agreement": "They agree on its sign, and span 0.46 eV (9% of ωB97M-V's).", "of_which_eV": {"zero-point": -0.18, "spin–orbit": 0.0}}, {"dissociative ionisation": "e⁻ + Si(NMe2)3(OiPr) → Si(NMe2)3⁺ + OiPr + 2 e⁻", "eV": {"ωB97M-V": 10.13, "PBE0-D3(BJ)": 9.96, "r²SCAN-D4": 9.91, "B2GP-PLYP-D3(BJ)": 10.09}, "agreement": "They agree on its sign, and span 0.22 eV (2% of ωB97M-V's).", "of_which_eV": {"zero-point": -0.05, "spin–orbit": 0.0}, "dissociation_energy_of_Si(NMe2)3(OiPr)⁺_into_these_in_ωB97M-V_eV": 2.9}, {"dissociative ionisation": "e⁻ + Si(NMe2)3(OiPr) → Si(NMe2)3 + OiPr⁺ (rearranged) + 2 e⁻", "eV": {"ωB97M-V": 10.91, "PBE0-D3(BJ)": 10.63, "r²SCAN-D4": 10.58, "B2GP-PLYP-D3(BJ)": 10.88}, "agreement": "They agree on its sign, and span 0.33 eV (3% of ωB97M-V's).", "of_which_eV": {"zero-point": -0.13, "spin–orbit": 0.0}, "dissociation_energy_of_Si(NMe2)3(OiPr)⁺_into_these_in_ωB97M-V_eV": 3.68}, {"dissociative attachment": "e⁻ + Si(NMe2)3(OiPr) → Si(NMe2)3⁻ + OiPr", "eV": {"ωB97M-V": 4.22, "PBE0-D3(BJ)": 4.08, "r²SCAN-D4": 4.03, "B2GP-PLYP-D3(BJ)": 4.36}, "agreement": "They agree on its sign, and span 0.33 eV (8% of ωB97M-V's).", "of_which_eV": {"zero-point": -0.27, "spin–orbit": 0.0}}, {"dissociative attachment": "e⁻ + Si(NMe2)3(OiPr) → Si(NMe2)3 + OiPr⁻", "eV": {"ωB97M-V": 3.63, "PBE0-D3(BJ)": 3.35, "r²SCAN-D4": 3.22, "B2GP-PLYP-D3(BJ)": 3.51}, "agreement": "They agree on its sign, and span 0.41 eV (11% of ωB97M-V's).", "of_which_eV": {"zero-point": -0.23, "spin–orbit": 0.0}}, {"ion pair": "e⁻ + Si(NMe2)3(OiPr) → Si(NMe2)3⁺ + OiPr⁻ + e⁻", "eV": {"ωB97M-V": 8.41, "PBE0-D3(BJ)": 8.33, "r²SCAN-D4": 8.24, "B2GP-PLYP-D3(BJ)": 8.31}, "agreement": "They agree on its sign, and span 0.17 eV (2% of ωB97M-V's).", "of_which_eV": {"zero-point": -0.11, "spin–orbit": 0.0}}]}], "notes": ["In ωB97M-V the lowest dissociative ionisation here is e⁻ + Si(NMe2)3(OiPr) → Si(NMe2)2(OiPr)⁺ + NMe2 + 2 e⁻, at 9.44 eV. It's the lowest in the other methods too.", "In ωB97M-V the lowest dissociative attachment here is e⁻ + Si(NMe2)3(OiPr) → Si(NMe2)2(OiPr)⁻ + NMe2, at 3.11 eV. It's the lowest in the other methods too."]}, "structures": [{"species": "Si(NMe2)3(OiPr)", "spin": "singlet", "in_ωB97X-D3(BJ)": {"parts": [{"part": "Si", "count": 1, "Hirshfeld_charge_e": 0.48}, {"part": "NMe2", "count": 3, "distances_Å": {"Si–N": 1.719}, "Hirshfeld_charge_e": -0.11}, {"part": "OiPr", "count": 1, "distances_Å": {"Si–O": 1.649}, "Hirshfeld_charge_e": -0.14}], "angles_degrees": {"N–Si–N": [106, 111, 114], "N–Si–O": [103, 108, 115]}, "zero_point_energy_eV": 9.552, "atoms_Å": "Si 0.000 0.000 0.000; C -2.277 1.506 -0.471; N -1.624 0.471 0.305; C -2.338 0.133 1.519; H -3.299 1.196 -0.765; H -2.371 2.456 0.092; H -1.709 1.711 -1.389; H -1.808 -0.656 2.070; H -3.357 -0.236 1.293; H -2.448 1.006 2.193; C -0.960 -2.613 0.265; N 0.099 -1.647 0.467; C 1.394 -2.259 0.701; H -0.720 -3.320 -0.555; H -1.131 -3.218 1.176; H -1.900 -2.107 0.009; H 1.697 -2.915 -0.139; H 1.381 -2.877 1.618; H 2.165 -1.485 0.821; C 1.067 1.511 -2.100; N 0.427 0.302 -1.628; C -0.142 -0.513 -2.680; H 1.890 1.274 -2.799; H 0.360 2.175 -2.639; H 1.489 2.069 -1.253; H -0.951 0.010 -3.229; H 0.628 -0.801 -3.421; H -0.565 -1.440 -2.265; C 0.370 2.547 2.373; C 0.973 1.154 2.227; C 2.332 1.036 2.906; O 1.136 0.847 0.844; H 1.042 3.296 1.926; H -0.600 2.603 1.857; H 0.217 2.803 3.434; H 0.288 0.417 2.688; H 2.733 0.017 2.795; H 2.255 1.265 3.981; H 3.044 1.739 2.446"}}, {"species": "Si(NMe2)3(OiPr)⁺", "spin": "doublet", "⟨S²⟩_in_ωB97M-V": 0.76, "starts_relaxed": {"by the learned potential": 40, "by DFT": 3}, "in_ωB97X-D3(BJ)": {"parts": [{"part": "Si", "count": 1, "Hirshfeld_charge_e": 0.52, "Hirshfeld_spin": 0.01}, {"part": "NMe2", "count": 1, "distances_Å": {"Si–N": 1.726}, "Hirshfeld_charge_e": 0.18, "Hirshfeld_spin": 0.37}, {"part": "NMe2", "count": 1, "distances_Å": {"Si–N": 1.676}, "Hirshfeld_charge_e": 0.02, "Hirshfeld_spin": 0.0}, {"part": "NMe2", "count": 1, "distances_Å": {"Si–N": 1.771}, "Hirshfeld_charge_e": 0.31, "Hirshfeld_spin": 0.61}, {"part": "OiPr", "count": 1, "distances_Å": {"Si–O": 1.61}, "Hirshfeld_charge_e": -0.03, "Hirshfeld_spin": 0.0}], "angles_degrees": {"N–Si–N": [96, 110, 112], "N–Si–O": [104, 111, 120]}, "zero_point_energy_eV": 9.531, "atoms_Å": "Si 0.000 0.000 0.000; C -2.273 -0.714 -1.450; N -0.898 -0.245 -1.454; C -0.232 -0.337 -2.745; H -2.872 -0.124 -2.164; H -2.330 -1.772 -1.761; H -2.717 -0.610 -0.451; H -0.765 0.286 -3.482; H 0.803 0.015 -2.667; H -0.238 -1.378 -3.116; C -0.566 0.478 2.620; N -0.946 0.650 1.220; C -1.949 1.685 0.996; H 0.217 -0.290 2.719; H -0.173 1.417 3.049; H -1.433 0.162 3.224; H -2.893 1.431 1.507; H -1.607 2.663 1.377; H -2.160 1.797 -0.077; C 1.449 -2.387 -0.301; N 0.322 -1.712 0.317; C -0.704 -2.581 0.857; H 1.920 -3.055 0.440; H 1.106 -3.012 -1.145; H 2.185 -1.655 -0.650; H -0.254 -3.255 1.604; H -1.139 -3.211 0.060; H -1.497 -1.989 1.331; C 3.342 2.077 -0.106; C 1.826 2.006 -0.086; C 1.167 2.891 -1.132; O 1.452 0.621 -0.314; H 3.727 1.782 -1.094; H 3.774 1.409 0.654; H 3.677 3.104 0.105; H 1.457 2.285 0.916; H 1.503 2.611 -2.143; H 1.431 3.945 -0.963; H 0.068 2.811 -1.092"}}], "run_times": ["ωB97X-D3(BJ) relaxations of a neutral species, with its vibrations, and its single points in four functionals and with spin–orbit coupling, and its ions at that structure, its Hartree–Fock orbitals and its dipole in small fields, in PySCF, 3 runs (28 to 39 atoms): 1,990 to 6,032 s each on 16 vCPUs (AMD EPYC).", "search over the ions' shapes, conformers and spins, with the learned potential OrbMol-v2, 5 runs (9 to 39 atoms): 78 to 629 s each on 4 vCPUs (AMD EPYC).", "ωB97X-D3(BJ) relaxations of a cation, with its vibrations, and its single points in four functionals and with spin–orbit coupling, in PySCF, 3 runs (28 to 39 atoms): 1,251 to 8,106 s each on 16 vCPUs (AMD EPYC).", "ωB97X-D3(BJ) relaxations of an anion, in PySCF (39 atoms): 2,896 s on 16 vCPUs (AMD EPYC).", "ωB97X-D3(BJ) relaxations of an anion, with its vibrations, and its single points in four functionals and with spin–orbit coupling, in PySCF, 2 runs (28 to 30 atoms): 1,355 to 1,737 s each on 16 vCPUs (AMD EPYC).", "ωB97X-D3(BJ) relaxations of a neutral species, with its vibrations, and its single points in four functionals and with spin–orbit coupling, and its ions at that structure, its Hartree–Fock orbitals and its dipole in small fields, in PySCF, 2 runs (9 to 11 atoms): 333 to 657 s each on 4 vCPUs (AMD EPYC).", "ωB97X-D3(BJ) relaxations of a cation, with its vibrations, and its single points in four functionals and with spin–orbit coupling, in PySCF, 2 runs (9 to 11 atoms): 185 to 291 s each on 4 vCPUs (AMD EPYC, Intel Xeon).", "ωB97X-D3(BJ) relaxations of an anion, with its vibrations, and its single points in four functionals and with spin–orbit coupling, in PySCF, 2 runs (9 to 11 atoms): 236 to 451 s each on 4 vCPUs (AMD EPYC)."]}